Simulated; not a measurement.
{"reaction": "BH2Et → BHEt + H", "what": "Loss of H from ethylborane as a radical, in the gas", "ligands": {"Et": "ethyl"}, "about": "Each species is calculated as one uncharged molecule in vacuum, in its lowest form found, whatever its form in a real solid, liquid or vapour. Molecules are chosen to fill series, and some have never been made.", "series": ["Loss of H from MH2Et as a radical, in the gas", "Loss of X from BEtX2 as a radical, in the gas", "Loss of H from BH2Z as a radical, in the gas", "Loss of H from BHₙEt₃₋ₙ as a radical, in the gas"], "method": {"program": "The DFT code, in Gaussian basis sets, with all electrons and scalar relativity (X2C).", "structures": "Shapes, conformers and spins were searched with the learned potential OrbMol-v2. The lowest few of each spin were then relaxed in PBE0-D3(BJ), which also gave the harmonic vibrations. That used x2c-TZVPPall on C and H, and the energies' basis on other atoms.", "energies": "Single points on those structures, each with a search for lower electronic states, in x2c-TZVPPall (quadruple zeta from K on) with added diffuse functions, and with no counterpoise correction. Open shells are unrestricted, and so is a singlet where that lowers it. Each species has the spin that is lowest in ωB97M-V, which is the main method. ωB97M(2) is a double hybrid.", "CCSD(T)": "On restricted Hartree–Fock orbitals, in x2c-TZVPPall, plus MP2's change on going to x2c-QZVPPall with added diffuse functions. Hf to Hg instead have cc-pwCVTZ-PP and cc-pwCVQZ-PP, with core potentials. The valence is correlated, with any shells just under it, and the rest is frozen. It isn't extrapolated to a complete basis.", "thermal_terms": "An ideal gas at 1 bar, of rigid rotors with PBE0-D3(BJ)'s unscaled harmonic vibrations. The entropy of modes under about 100 cm⁻¹ is damped by Grimme's formula. Only one conformer counts, so entropies and free energies of floppy molecules are rough. All the methods share these terms, and the spin–orbit shift.", "charges_and_bond_orders": "Intrinsic charges and spin populations come from the DFT code's own form of intrinsic atomic orbitals, and bond orders are Wiberg–Mayer indices in similar orbitals.", "spin_orbit_coupling": "Only degenerate radicals' first-order lowering is counted, from their PBE0 orbitals, or for a free atom from the DFT code's built-in PBE atom."}, "check_against_measurements": "This reaction counts as unchecked, as the check had too few cases like it. On 36 measured main-group bond enthalpies (nearly all to H, halogens or alkyls, and none of them to Ga or In), ωB97M-V is off by a mean of 10 kJ/mol (3.1%), and passes the marks that were set beforehand.", "check_of_the_search": "Of 139 random reactions that were searched again, with 2.5 times the effort and other random starts, 0 of 263 species and 2 of 32 saddles came out over 4 kJ/mol lower. The largest fall in a barrier was 41 kJ/mol (13%). The reaction enthalpies moved by a mean of 0.1 kJ/mol (0.04%). That leaves out 1 whose repeat hadn't ended.", "products_less_reactants": {"enthalpy_at_298_K_kJ_per_mol": {"ωB97M-V": 438.8, "PBE0-D3(BJ)": 417.2, "r²SCAN-D4": 414.6, "ωB97M(2)": 435.9, "CCSD(T)": 434.2}, "agreement": "The 5 values agree on its sign. They span 24 kJ/mol, or 6% of ωB97M-V's.", "its_parts_kJ_per_mol": {"ωB97M-V electronic energy": 462.6, "spin–orbit shift": 0.0, "PBE0-D3(BJ) zero-point energy": -29.9, "heating to 298 K": 6.2}, "PBE0-D3(BJ)_entropy_at_298_K_J_per_mol_K": 119, "ωB97M-V_Gibbs_energy_at_1_bar_kJ_per_mol": {"298 K": 403, "500 K": 379, "700 K": 353}, "D3(BJ)_dispersion's_part_of_PBE0's_value_kJ_per_mol": 0.8}, "the_broken_bond_in_PBE0-D3(BJ)": {"ligand": "H", "distances_Å": {"B–H": 1.199}, "bond_order": 0.98, "relaxed_force_constant_N_per_m": 365, "ligand's_intrinsic_charge_e": 0.01, "ligand's_Bader_charge_e": -0.64, "electronic_energy_to_part_the_unrelaxed_fragments_kJ_per_mol": 444, "their_relaxation_afterwards_kJ_per_mol": {"the rest": -3, "the ligand": 0}}, "ceilings_on_the_rate": {"method": "A rough ceiling, as no path was searched: the equilibrium constant, times the rate at which the two products would rejoin if every collision of hard spheres 5 Å across did so, and at most kT/h. A barrier to rejoining, a change of spin or the need to line up makes the real rate lower, perhaps by powers of ten. It's the forward rate alone, in the high-pressure limit, so a small molecule at a reactor's pressure can be far slower, and a surface far faster. The rates aren't checked against measurements, and an error of 10 kJ/mol changes one 8-fold at 300 °C. The methods share their entropies, whose error can be tenfold too, and isn't in the spread.", "200 °C": {"log10_of_the_rate_per_s": {"ωB97M-V": -31.6, "PBE0-D3(BJ)": -29.2, "r²SCAN-D4": -28.9, "ωB97M(2)": -31.2, "CCSD(T)": -31.1}, "spread_across_methods_in_powers_of_ten": 2.7, "in_ωB97M-V": {"set_by": "the products' parting", "ΔH_kJ_per_mol": 442, "log10_of_the_prefactor_of_exp(−ΔH/RT)_per_s": 17.2}}, "300 °C": {"log10_of_the_rate_per_s": {"ωB97M-V": -23.1, "PBE0-D3(BJ)": -21.1, "r²SCAN-D4": -20.9, "ωB97M(2)": -22.8, "CCSD(T)": -22.7}, "spread_across_methods_in_powers_of_ten": 2.2, "in_ωB97M-V": {"set_by": "the products' parting", "ΔH_kJ_per_mol": 443, "log10_of_the_prefactor_of_exp(−ΔH/RT)_per_s": 17.3}}, "400 °C": {"log10_of_the_rate_per_s": {"ωB97M-V": -17.1, "PBE0-D3(BJ)": -15.5, "r²SCAN-D4": -15.3, "ωB97M(2)": -16.9, "CCSD(T)": -16.8}, "spread_across_methods_in_powers_of_ten": 1.9, "in_ωB97M-V": {"set_by": "the products' parting", "ΔH_kJ_per_mol": 444, "log10_of_the_prefactor_of_exp(−ΔH/RT)_per_s": 17.3}}}, "species": [{"species": "BH2Et", "name": "ethylborane", "formula": "C2H7B", "spin": "singlet", "starts_relaxed": {"by the learned potential": 24, "by DFT, until clearly higher": 1}, "in_PBE0-D3(BJ)": {"bonds_to_the_centre": [{"ligand": "H", "count": 2, "distances_Å": {"B–H": 1.199}, "bond_order": 0.98, "relaxed_force_constant_N_per_m": 365, "ligand's_intrinsic_charge_e": 0.01}, {"ligand": "Et", "count": 1, "distances_Å": {"B–C": 1.548}, "bond_order": 1.08, "relaxed_force_constant_N_per_m": 377, "ligand's_intrinsic_charge_e": -0.1}], "angles_degrees": {"C–B–H": [120, 121], "H–B–H": [118]}, "centre's_charge_e": {"intrinsic": 0.07, "Bader": 1.93}, "dipole_moment_D": 0.71, "highest_filled_level_eV": -8.78, "orbital_gap_eV": 7.53, "zero_point_energy_kJ_per_mol": 221.7, "entropy_at_298_K_J_per_mol_K": 282, "strongest_harmonic_infrared_bands_[cm⁻¹,km/mol]": [[1334, 36], [2561, 112], [2637, 148], [3048, 42], [3118, 56]], "atoms_Å": "B 0.000 0.000 0.000; H 0.397 0.589 0.966; H -1.183 -0.094 -0.163; C 2.452 -0.670 -0.707; C 0.976 -0.562 -1.062; H 2.613 -1.421 0.070; H 3.064 -0.953 -1.566; H 2.834 0.277 -0.321; H 0.593 -1.491 -1.498; H 0.837 0.167 -1.884"}}, {"species": "BHEt", "name": "ethylhydridoboron", "formula": "C2H6B", "spin": "doublet", "⟨S²⟩_in_ωB97M-V": 0.751, "starts_relaxed": {"by the learned potential": 24, "by DFT, until clearly higher": 2}, "in_PBE0-D3(BJ)": {"bonds_to_the_centre": [{"ligand": "H", "count": 1, "distances_Å": {"B–H": 1.196}, "bond_order": 0.98, "relaxed_force_constant_N_per_m": 370, "ligand's_intrinsic_charge_e": 0.03}, {"ligand": "Et", "count": 1, "distances_Å": {"B–C": 1.536}, "bond_order": 1.11, "relaxed_force_constant_N_per_m": 393, "ligand's_intrinsic_charge_e": -0.1}], "angles_degrees": {"C–B–H": [128]}, "centre's_charge_e": {"intrinsic": 0.07, "Bader": 1.32}, "centre's_intrinsic_spin_population": 0.96, "dipole_moment_D": 1.21, "highest_filled_level_eV": -5.44, "orbital_gap_eV": 3.89, "zero_point_energy_kJ_per_mol": 191.8, "entropy_at_298_K_J_per_mol_K": 286, "strongest_harmonic_infrared_bands_[cm⁻¹,km/mol]": [[1495, 17], [2622, 120], [2973, 18], [3050, 30], [3125, 45]], "atoms_Å": "B 0.000 0.000 0.000; H 0.410 0.536 -0.987; C -0.779 -1.976 1.566; C -0.212 -1.503 0.233; H -0.863 -3.064 1.607; H -1.771 -1.557 1.738; H -0.145 -1.656 2.394; H -0.825 -1.866 -0.608; H 0.772 -1.964 0.040"}}, {"species": "H", "name": "hydrogen atom", "formula": "H", "smiles": "[H]", "spin": "doublet", "⟨S²⟩_in_ωB97M-V": 0.75}], "run_times": ["search over shapes, conformers and spins, with the learned potential OrbMol-v2, 2 runs (9 to 10 atoms): 18 to 24 s each on 4 vCPUs (AMD EPYC).", "PBE0-D3(BJ) relaxations and vibrations, in the DFT code, 3 runs (1 to 10 atoms): 4 to 88 s each on 4 vCPUs (AMD EPYC, Intel Xeon).", "single points in four functionals, with PBE0's charges and bond orders, in the DFT code, 3 runs (1 to 10 atoms): 7 to 62 s each on 4 vCPUs (AMD EPYC, Intel Xeon).", "CCSD(T) in a triple-zeta basis, and MP2 in a quadruple-zeta one, in the DFT code, 2 runs (9 to 10 atoms): 14 to 33 s each on 8 vCPUs (AMD EPYC).", "CCSD(T) in a triple-zeta basis, and MP2 in a quadruple-zeta one, in the DFT code (1 atoms): 2 s on 4 vCPUs (AMD EPYC).", "PBE0-D3(BJ) single points of the two unrelaxed fragments, in the DFT code (9 atoms): 6 s on 4 vCPUs (AMD EPYC)."]}